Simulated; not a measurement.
{"formula": "Mn3(PO4)2", "space_group": "P2_1/c", "property": "electric field gradients and quadrupole couplings", "method": {"name": "r²SCAN+U (U = 1.7 eV on Mn)", "program": "dft", "known_error": "In our tests on 74 crystals, none a known magnet or with a U, 83 quadrupole couplings lay typically 10% from the measured ones, but small ones can be far off, and in four salts with nearly degenerate d orbitals Fe's Mössbauer splittings were mostly 1.6 to 3 times too large."}, "notes": ["The gradients are for atoms at rest. Vzz is the tensor's principal value of largest size. A coupling is the size of eQVzz/h, for the isotope's tabulated quadrupole moment Q (Stone, IAEA, INDC(NDS)-0833, 2021). A site's number counts its element's sites in the structure's order.", "The gradients are those of the magnetic state, whose order, uneven filling of the orbitals or slight distortion can give a site a gradient or an asymmetry that the structure's symmetry forbids. Where it makes a site's atoms differ, the largest is given. An NQR line leaves out the hyperfine field of that order, which would split it.", "The remaining notes are on the crystal's structure and ground state.", "In our tests on oxides of divalent Mn or Ni, the gap in r²SCAN with a U was mostly too narrow, by up to 1.8 eV.", "r²SCAN+U can choose the wrong magnetic order, or give one to a crystal that really has none."], "caution": "Some of these results are doubtful; see the notes after them.", "structure": {"cell": {"a": 8.793, "b": 11.509, "c": 6.261, "beta": 98.9}, "sites": [["Mn", "4e", 0.0581, 0.115, 0.1514], ["Mn", "4e", 0.2744, 0.0747, 0.6686], ["Mn", "4e", 0.3656, 0.6944, 0.6261], ["P", "4e", 0.0875, 0.6393, 0.888], ["P", "4e", 0.3929, 0.086, 0.1922], ["O", "4e", 0.0646, 0.205, 0.604], ["O", "4e", 0.0722, 0.5678, 0.6765], ["O", "4e", 0.1251, 0.567, 0.0952], ["O", "4e", 0.2186, 0.7272, 0.8745], ["O", "4e", 0.2711, 0.0819, 0.9874], ["O", "4e", 0.2992, 0.1243, 0.3678], ["O", "4e", 0.4677, 0.5348, 0.7413], ["O", "4e", 0.4819, 0.6766, 0.3321]], "relaxed_in": "r²SCAN+U (U = 1.7 eV on Mn)", "starting_structure": "a calculated one from the Materials Project"}, "values": {"sites": {"Mn1": {"Vzz_1e21_V_per_m2": -6.84, "asymmetry": 0.25, "Vzz_axis": "towards a neighbouring O", "isotope": "55Mn", "quadrupole_coupling_size_MHz": 54.6, "highest_NQR_line_MHz": 16.2}, "Mn2": {"Vzz_1e21_V_per_m2": -9.05, "asymmetry": 0.47, "Vzz_axis": "towards a neighbouring O", "isotope": "55Mn", "quadrupole_coupling_size_MHz": 72.2, "highest_NQR_line_MHz": 20.8}, "Mn3": {"Vzz_1e21_V_per_m2": 5.18, "asymmetry": 0.48, "Vzz_axis": "at 80° to its shortest bond (to O)", "isotope": "55Mn", "quadrupole_coupling_size_MHz": 41.4, "highest_NQR_line_MHz": 11.9}, "P1": {"Vzz_1e21_V_per_m2": -0.92, "asymmetry": 0.86}, "P2": {"Vzz_1e21_V_per_m2": 0.34, "asymmetry": 0.65}, "O1": {"Vzz_1e21_V_per_m2": 7.62, "asymmetry": 0.73, "isotope": "17O", "quadrupole_coupling_size_MHz": 4.72, "highest_NQR_line_MHz": 1.3}, "O2": {"Vzz_1e21_V_per_m2": 8.85, "asymmetry": 0.46, "isotope": "17O", "quadrupole_coupling_size_MHz": 5.48, "highest_NQR_line_MHz": 1.58}, "O3": {"Vzz_1e21_V_per_m2": 8.72, "asymmetry": 0.64, "isotope": "17O", "quadrupole_coupling_size_MHz": 5.39, "highest_NQR_line_MHz": 1.51}, "O4": {"Vzz_1e21_V_per_m2": 7.89, "asymmetry": 0.41, "isotope": "17O", "quadrupole_coupling_size_MHz": 4.88, "highest_NQR_line_MHz": 1.42}, "O5": {"Vzz_1e21_V_per_m2": 8.65, "asymmetry": 0.42, "isotope": "17O", "quadrupole_coupling_size_MHz": 5.35, "highest_NQR_line_MHz": 1.55}, "O6": {"Vzz_1e21_V_per_m2": 8.49, "asymmetry": 0.28, "isotope": "17O", "quadrupole_coupling_size_MHz": 5.26, "highest_NQR_line_MHz": 1.55}, "O7": {"Vzz_1e21_V_per_m2": 9.16, "asymmetry": 0.49, "isotope": "17O", "quadrupole_coupling_size_MHz": 5.67, "highest_NQR_line_MHz": 1.63}, "O8": {"Vzz_1e21_V_per_m2": 8.57, "asymmetry": 0.55, "isotope": "17O", "quadrupole_coupling_size_MHz": 5.31, "highest_NQR_line_MHz": 1.51}}}, "ground_state": {"method": "r²SCAN+U", "program": "dft", "energy_above_hull_meV_per_atom": 0, "magnetic_order": "ferrimagnetic", "kind_of_order_is_decided_in_this_method": false}, "notes_on_the_results": {"notes": ["By Löwdin's projections, Mn1's d orbitals hold 5.19 electrons, and dxy + dx²−y² − (dxz + dyz)/2 − dz² is −0.03, with z along the axis of Vzz; Mn2's d orbitals hold 5.20 electrons, and dxy + dx²−y² − (dxz + dyz)/2 − dz² is −0.04, with z along the axis of Vzz; Mn3's d orbitals hold 5.20 electrons, and dxy + dx²−y² − (dxz + dyz)/2 − dz² is +0.03, with z along the axis of Vzz. These counts move charge from anions to cations, so they compare only between sites with like neighbours, and to about 0.03 electron. A positive imbalance makes Vzz more positive, but uneven p orbitals, which aren't counted, often outweigh it.", "Where the asymmetry is near 1, Vzz's sign and axis say little.", "The remaining notes are on the crystal's structure and ground state.", "The magnetic order is undecided, since the lowest states are too close to rank with confidence.", "The gap depends on the order: in r²SCAN+U and on the same k-points, another state, with opposed spins and no net moment, has a gap that is 0.22 eV wider."]}, "run_times": {"this_property": ["r²SCAN+U single point with electric field gradients (52 atoms, 72 k-points, spin-polarised): 2.2 min on 16 vCPUs (AMD EPYC).", "r²SCAN+U single point (52 atoms, 72 k-points, spin-polarised): 2.5 min on 16 vCPUs (AMD EPYC).", "Together these used 76 vCPU-minutes."]}}